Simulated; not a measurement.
{"formula": "Li3IrH6", "space_group": "Pnma", "property": "infrared spectrum", "method": {"name": "r²SCAN, from the harmonic vibrations at Γ and the Born charges", "program": "dft", "known_error": "In our tests of r²SCAN on 200 measured infrared and Raman lines of 41 crystals, half of the frequencies were within 1.6% and nine in ten within 7%, soft ones worst, but no intensity was compared with a measurement."}, "notes": ["By symmetry, the optical modes are 18Ag + 12B1g + 18B2g + 12B3g, seen in Raman spectra alone; 17B1u + 11B2u + 17B3u, seen in infrared spectra alone; and 12Au, seen in neither.", "Only a few kinds of bond are examined in naming a mode's motion, so it may also stretch others.", "The lines are at their harmonic, transverse frequencies, and a negative one is imaginary. Stability away from Γ wasn't calculated. Intensities are areas, averaged over directions and for a mole of the formula as it's written. A relative one has the largest as 100, and is null where symmetry forbids the line. Brackets give the direction of the field that is absorbed. Only the main shares of the kinetic energy are given.", "The values leave out spin–orbit coupling.", "The remaining notes are on the crystal's structure and ground state.", "The gap in r²SCAN is typically 20 to 30% too narrow, by our tests.", "With spin–orbit coupling a gap in r²SCAN is usually too narrow, so it needn't be nearer the real one than the gap without."], "caution": "Some of these results are doubtful; see the notes after them.", "structure": {"cell": {"a": 8.464, "b": 4.742, "c": 8.501}, "sites": [["Li", "4c", 0.0401, 0.25, 0.1323], ["Li", "4c", 0.2292, 0.25, 0.7435], ["Li", "4c", 0.3977, 0.25, 0.0227], ["Ir", "4c", 0.2245, 0.25, 0.3971], ["H", "4c", 0.115, 0.25, 0.5585], ["H", "4c", 0.3294, 0.25, 0.2346], ["H", "8d", 0.1037, 0.0071, 0.3241], ["H", "8d", 0.1559, 0.5033, 0.9688]], "relaxed_in": "r²SCAN", "starting_structure": "a calculated one from the Materials Project"}, "values": {"infrared_active_lines": 45, "strongest_line_cm-1": null, "as_calculated_for_the_unstable_structure": {"strongest_line_cm-1": 1718, "its_intensity_km_per_mol": 2556, "total_intensity_km_per_mol": 8372, "highest_polar_longitudinal_frequency_cm-1": 2234, "lines": [{"frequency_cm-1": -189, "symmetry": "B1g", "relative_intensity": null, "raman_active": true, "kinetic_energy": "H 88%", "motion": "turns IrH₆ groups"}, {"frequency_cm-1": -149, "symmetry": "Au", "relative_intensity": null, "raman_active": false, "kinetic_energy": "H 76%, Li 19%", "motion": "turns IrH₆ groups"}, {"frequency_cm-1": 39, "symmetry": "B3g", "relative_intensity": null, "raman_active": true, "kinetic_energy": "Ir 75%, H 21%", "motion": "shifts IrH₆ groups"}, {"frequency_cm-1": 57, "symmetry": "Ag", "relative_intensity": null, "raman_active": true, "kinetic_energy": "Ir 92%", "motion": "shifts IrH₆ groups"}, {"frequency_cm-1": 70, "symmetry": "Au", "relative_intensity": null, "raman_active": false, "kinetic_energy": "Ir 89%", "motion": "shifts IrH₆ groups"}, {"frequency_cm-1": 80, "symmetry": "B1u (∥ c)", "relative_intensity": 0, "raman_active": false, "kinetic_energy": "Ir 90%", "motion": "shifts IrH₆ groups"}, {"frequency_cm-1": 83, "symmetry": "B1g", "relative_intensity": null, "raman_active": true, "kinetic_energy": "Ir 91%", "motion": "shifts IrH₆ groups"}, {"frequency_cm-1": 88, "symmetry": "Ag", "relative_intensity": null, "raman_active": true, "kinetic_energy": "Ir 89%", "motion": "shifts IrH₆ groups"}, {"frequency_cm-1": 95, "symmetry": "B3g", "relative_intensity": null, "raman_active": true, "kinetic_energy": "H 77%, Ir 19%", "motion": "turns IrH₆ groups"}, {"frequency_cm-1": 101, "symmetry": "B2g", "relative_intensity": null, "raman_active": true, "kinetic_energy": "Ir 89%", "motion": "shifts IrH₆ groups"}, {"frequency_cm-1": 111, "symmetry": "B3u (∥ a)", "relative_intensity": 0, "raman_active": false, "kinetic_energy": "Ir 79%, Li 17%", "motion": "shifts IrH₆ groups"}, {"frequency_cm-1": 114, "symmetry": "B2g", "relative_intensity": null, "raman_active": true, "kinetic_energy": "Ir 96%", "motion": "shifts IrH₆ groups"}, {"frequency_cm-1": 143, "symmetry": "B3u (∥ a)", "relative_intensity": 0, "raman_active": false, "kinetic_energy": "Li 76%, Ir 18%"}, {"frequency_cm-1": 145, "symmetry": "B2u (∥ b)", "relative_intensity": 8, "raman_active": false, "kinetic_energy": "H 54%, Li 42%"}, {"frequency_cm-1": 151, "symmetry": "Ag", "relative_intensity": null, "raman_active": true, "kinetic_energy": "Li 87%"}, {"frequency_cm-1": 179, "symmetry": "B1u (∥ c)", "relative_intensity": 5, "raman_active": false, "kinetic_energy": "Li 92%"}, {"frequency_cm-1": 183, "symmetry": "Au", "relative_intensity": null, "raman_active": false, "kinetic_energy": "Li 89%"}, {"frequency_cm-1": 196, "symmetry": "B2g", "relative_intensity": null, "raman_active": true, "kinetic_energy": "Li 94%"}, {"frequency_cm-1": 203, "symmetry": "B2u (∥ b)", "relative_intensity": 3, "raman_active": false, "kinetic_energy": "Li 69%, H 28%"}, {"frequency_cm-1": 206, "symmetry": "Ag", "relative_intensity": null, "raman_active": true, "kinetic_energy": "Li 82%"}, {"frequency_cm-1": 211, "symmetry": "B1g", "relative_intensity": null, "raman_active": true, "kinetic_energy": "Li 88%"}, {"frequency_cm-1": 221, "symmetry": "B3u (∥ a)", "relative_intensity": 13, "raman_active": false, "kinetic_energy": "Li 93%"}, {"frequency_cm-1": 222, "symmetry": "B2u (∥ b)", "relative_intensity": 4, "raman_active": false, "kinetic_energy": "Li 81%, H 18%"}, {"frequency_cm-1": 223, "symmetry": "B3g", "relative_intensity": null, "raman_active": true, "kinetic_energy": "Li 81%, H 18%"}, {"frequency_cm-1": 243, "symmetry": "B3u (∥ a)", "relative_intensity": 2, "raman_active": false, "kinetic_energy": "Li 85%"}, {"frequency_cm-1": 243, "symmetry": "Au", "relative_intensity": null, "raman_active": false, "kinetic_energy": "Li 85%"}, {"frequency_cm-1": 244, "symmetry": "B1u (∥ c)", "relative_intensity": 2, "raman_active": false, "kinetic_energy": "Li 94%"}, {"frequency_cm-1": 257, "symmetry": "B1u (∥ c)", "relative_intensity": 3, "raman_active": false, "kinetic_energy": "Li 82%, H 17%"}, {"frequency_cm-1": 257, "symmetry": "B2g", "relative_intensity": null, "raman_active": true, "kinetic_energy": "Li 95%"}, {"frequency_cm-1": 261, "symmetry": "Ag", "relative_intensity": null, "raman_active": true, "kinetic_energy": "Li 94%"}, {"frequency_cm-1": 270, "symmetry": "B2g", "relative_intensity": null, "raman_active": true, "kinetic_energy": "Li 91%"}, {"frequency_cm-1": 275, "symmetry": "B1u (∥ c)", "relative_intensity": 9, "raman_active": false, "kinetic_energy": "Li 95%"}, {"frequency_cm-1": 283, "symmetry": "B3g", "relative_intensity": null, "raman_active": true, "kinetic_energy": "Li 94%"}, {"frequency_cm-1": 285, "symmetry": "Au", "relative_intensity": null, "raman_active": false, "kinetic_energy": "Li 73%, H 27%"}, {"frequency_cm-1": 290, "symmetry": "B1g", "relative_intensity": null, "raman_active": true, "kinetic_energy": "Li 90%"}, {"frequency_cm-1": 293, "symmetry": "B2u (∥ b)", "relative_intensity": 0, "raman_active": false, "kinetic_energy": "Li 69%, H 30%"}, {"frequency_cm-1": 301, "symmetry": "B1g", "relative_intensity": null, "raman_active": true, "kinetic_energy": "Li 81%, H 19%"}, {"frequency_cm-1": 305, "symmetry": "B3g", "relative_intensity": null, "raman_active": true, "kinetic_energy": "Li 94%"}, {"frequency_cm-1": 310, "symmetry": "Ag", "relative_intensity": null, "raman_active": true, "kinetic_energy": "Li 96%"}, {"frequency_cm-1": 314, "symmetry": "B2g", "relative_intensity": null, "raman_active": true, "kinetic_energy": "Li 94%"}, {"frequency_cm-1": 329, "symmetry": "B3u (∥ a)", "relative_intensity": 4, "raman_active": false, "kinetic_energy": "Li 99%"}, {"frequency_cm-1": 332, "symmetry": "Ag", "relative_intensity": null, "raman_active": true, "kinetic_energy": "Li 97%"}, {"frequency_cm-1": 334, "symmetry": "B2g", "relative_intensity": null, "raman_active": true, "kinetic_energy": "Li 96%"}, {"frequency_cm-1": 343, "symmetry": "B3u (∥ a)", "relative_intensity": 0, "raman_active": false, "kinetic_energy": "Li 98%"}, {"frequency_cm-1": 356, "symmetry": "Ag", "relative_intensity": null, "raman_active": true, "kinetic_energy": "Li 88%"}, {"frequency_cm-1": 375, "symmetry": "Au", "relative_intensity": null, "raman_active": false, "kinetic_energy": "H 71%, Li 27%", "motion": "turns IrH₆ groups"}, {"frequency_cm-1": 376, "symmetry": "B2u (∥ b)", "relative_intensity": 6, "raman_active": false, "kinetic_energy": "H 71%, Li 27%", "motion": "turns IrH₆ groups"}, {"frequency_cm-1": 386, "symmetry": "B1u (∥ c)", "relative_intensity": 0, "raman_active": false, "kinetic_energy": "Li 77%, H 23%"}, {"frequency_cm-1": 392, "symmetry": "B3g", "relative_intensity": null, "raman_active": true, "kinetic_energy": "H 77%, Li 21%", "motion": "turns IrH₆ groups"}, {"frequency_cm-1": 396, "symmetry": "B1g", "relative_intensity": null, "raman_active": true, "kinetic_energy": "H 72%, Li 26%", "motion": "turns IrH₆ groups"}, {"frequency_cm-1": 400, "symmetry": "B1u (∥ c)", "relative_intensity": 0, "raman_active": false, "kinetic_energy": "Li 98%"}, {"frequency_cm-1": 424, "symmetry": "B3u (∥ a)", "relative_intensity": 0, "raman_active": false, "kinetic_energy": "Li 93%"}, {"frequency_cm-1": 427, "symmetry": "B2g", "relative_intensity": null, "raman_active": true, "kinetic_energy": "Li 82%, H 17%"}, {"frequency_cm-1": 457, "symmetry": "B2g", "relative_intensity": null, "raman_active": true, "kinetic_energy": "H 68%, Li 32%", "motion": "turns IrH₆ groups"}, {"frequency_cm-1": 466, "symmetry": "B3u (∥ a)", "relative_intensity": 0, "raman_active": false, "kinetic_energy": "H 74%, Li 26%", "motion": "turns IrH₆ groups"}, {"frequency_cm-1": 467, "symmetry": "Ag", "relative_intensity": null, "raman_active": true, "kinetic_energy": "H 63%, Li 36%"}, {"frequency_cm-1": 479, "symmetry": "B1u (∥ c)", "relative_intensity": 3, "raman_active": false, "kinetic_energy": "H 60%, Li 39%"}, {"frequency_cm-1": 707, "symmetry": "B3g", "relative_intensity": null, "raman_active": true, "kinetic_energy": "H 99%", "motion": "bends IrH₆ groups"}, {"frequency_cm-1": 710, "symmetry": "B2u (∥ b)", "relative_intensity": 2, "raman_active": false, "kinetic_energy": "H 99%", "motion": "bends IrH₆ groups"}, {"frequency_cm-1": 713, "symmetry": "Au", "relative_intensity": null, "raman_active": false, "kinetic_energy": "H 100%", "motion": "bends IrH₆ groups"}, {"frequency_cm-1": 719, "symmetry": "B1g", "relative_intensity": null, "raman_active": true, "kinetic_energy": "H 100%", "motion": "bends IrH₆ groups"}, {"frequency_cm-1": 732, "symmetry": "Au", "relative_intensity": null, "raman_active": false, "kinetic_energy": "H 99%", "motion": "bends IrH₆ groups"}, {"frequency_cm-1": 733, "symmetry": "B2u (∥ b)", "relative_intensity": 0, "raman_active": false, "kinetic_energy": "H 99%", "motion": "bends IrH₆ groups"}, {"frequency_cm-1": 734, "symmetry": "B1g", "relative_intensity": null, "raman_active": true, "kinetic_energy": "H 99%", "motion": "bends IrH₆ groups"}, {"frequency_cm-1": 736, "symmetry": "B3g", "relative_intensity": null, "raman_active": true, "kinetic_energy": "H 100%", "motion": "bends IrH₆ groups"}, {"frequency_cm-1": 757, "symmetry": "B3u (∥ a)", "relative_intensity": 0, "raman_active": false, "kinetic_energy": "H 100%", "motion": "bends IrH₆ groups"}, {"frequency_cm-1": 759, "symmetry": "B1u (∥ c)", "relative_intensity": 0, "raman_active": false, "kinetic_energy": "H 100%", "motion": "bends IrH₆ groups"}, {"frequency_cm-1": 761, "symmetry": "Ag", "relative_intensity": null, "raman_active": true, "kinetic_energy": "H 99%", "motion": "bends IrH₆ groups"}, {"frequency_cm-1": 763, "symmetry": "B2g", "relative_intensity": null, "raman_active": true, "kinetic_energy": "H 99%", "motion": "bends IrH₆ groups"}, {"frequency_cm-1": 795, "symmetry": "B3u (∥ a)", "relative_intensity": 0, "raman_active": false, "kinetic_energy": "H 98%", "motion": "bends IrH₆ groups"}, {"frequency_cm-1": 800, "symmetry": "B2g", "relative_intensity": null, "raman_active": true, "kinetic_energy": "H 98%", "motion": "bends IrH₆ groups"}, {"frequency_cm-1": 803, "symmetry": "B1u (∥ c)", "relative_intensity": 0, "raman_active": false, "kinetic_energy": "H 99%", "motion": "bends IrH₆ groups"}, {"frequency_cm-1": 813, "symmetry": "Ag", "relative_intensity": null, "raman_active": true, "kinetic_energy": "H 99%", "motion": "bends IrH₆ groups"}, {"frequency_cm-1": 838, "symmetry": "B2u (∥ b)", "relative_intensity": 0, "raman_active": false, "kinetic_energy": "H 99%", "motion": "bends IrH₆ groups"}, {"frequency_cm-1": 840, "symmetry": "Au", "relative_intensity": null, "raman_active": false, "kinetic_energy": "H 99%", "motion": "bends IrH₆ groups"}, {"frequency_cm-1": 843, "symmetry": "B1g", "relative_intensity": null, "raman_active": true, "kinetic_energy": "H 99%", "motion": "bends IrH₆ groups"}, {"frequency_cm-1": 846, "symmetry": "B3g", "relative_intensity": null, "raman_active": true, "kinetic_energy": "H 99%", "motion": "bends IrH₆ groups"}, {"frequency_cm-1": 874, "symmetry": "B2g", "relative_intensity": null, "raman_active": true, "kinetic_energy": "H 98%", "motion": "bends IrH₆ groups"}, {"frequency_cm-1": 877, "symmetry": "B1u (∥ c)", "relative_intensity": 0, "raman_active": false, "kinetic_energy": "H 97%", "motion": "bends IrH₆ groups"}, {"frequency_cm-1": 877, "symmetry": "Ag", "relative_intensity": null, "raman_active": true, "kinetic_energy": "H 98%", "motion": "bends IrH₆ groups"}, {"frequency_cm-1": 882, "symmetry": "B2u (∥ b)", "relative_intensity": 1, "raman_active": false, "kinetic_energy": "H 99%", "motion": "bends IrH₆ groups"}, {"frequency_cm-1": 883, "symmetry": "B3u (∥ a)", "relative_intensity": 0, "raman_active": false, "kinetic_energy": "H 98%", "motion": "bends IrH₆ groups"}, {"frequency_cm-1": 886, "symmetry": "B3g", "relative_intensity": null, "raman_active": true, "kinetic_energy": "H 99%", "motion": "bends IrH₆ groups"}, {"frequency_cm-1": 886, "symmetry": "Au", "relative_intensity": null, "raman_active": false, "kinetic_energy": "H 98%", "motion": "bends IrH₆ groups"}, {"frequency_cm-1": 888, "symmetry": "B1g", "relative_intensity": null, "raman_active": true, "kinetic_energy": "H 98%", "motion": "bends IrH₆ groups"}, {"frequency_cm-1": 949, "symmetry": "B3u (∥ a)", "relative_intensity": 0, "raman_active": false, "kinetic_energy": "H 99%", "motion": "bends IrH₆ groups"}, {"frequency_cm-1": 951, "symmetry": "Ag", "relative_intensity": null, "raman_active": true, "kinetic_energy": "H 98%", "motion": "bends IrH₆ groups"}, {"frequency_cm-1": 952, "symmetry": "B1u (∥ c)", "relative_intensity": 0, "raman_active": false, "kinetic_energy": "H 99%", "motion": "bends IrH₆ groups"}, {"frequency_cm-1": 953, "symmetry": "B2g", "relative_intensity": null, "raman_active": true, "kinetic_energy": "H 99%", "motion": "bends IrH₆ groups"}, {"frequency_cm-1": 1061, "symmetry": "Ag", "relative_intensity": null, "raman_active": true, "kinetic_energy": "H 98%", "motion": "bends IrH₆ groups"}, {"frequency_cm-1": 1062, "symmetry": "B1u (∥ c)", "relative_intensity": 0, "raman_active": false, "kinetic_energy": "H 97%", "motion": "bends IrH₆ groups"}, {"frequency_cm-1": 1063, "symmetry": "B3u (∥ a)", "relative_intensity": 0, "raman_active": false, "kinetic_energy": "H 97%", "motion": "bends IrH₆ groups"}, {"frequency_cm-1": 1071, "symmetry": "B2g", "relative_intensity": null, "raman_active": true, "kinetic_energy": "H 96%", "motion": "bends IrH₆ groups"}, {"frequency_cm-1": 1718, "symmetry": "B2u (∥ b)", "relative_intensity": 100, "raman_active": false, "kinetic_energy": "H 99%", "motion": "stretches Ir–H antisymmetrically"}, {"frequency_cm-1": 1730, "symmetry": "Au", "relative_intensity": null, "raman_active": false, "kinetic_energy": "H 99%", "motion": "stretches Ir–H antisymmetrically"}, {"frequency_cm-1": 1745, "symmetry": "B3g", "relative_intensity": null, "raman_active": true, "kinetic_energy": "H 99%", "motion": "stretches Ir–H antisymmetrically"}, {"frequency_cm-1": 1769, "symmetry": "B1g", "relative_intensity": null, "raman_active": true, "kinetic_energy": "H 99%", "motion": "stretches Ir–H antisymmetrically"}, {"frequency_cm-1": 1798, "symmetry": "B3u (∥ a)", "relative_intensity": 77, "raman_active": false, "kinetic_energy": "H 99%", "motion": "stretches Ir–H antisymmetrically"}, {"frequency_cm-1": 1803, "symmetry": "B1u (∥ c)", "relative_intensity": 7, "raman_active": false, "kinetic_energy": "H 99%", "motion": "stretches Ir–H antisymmetrically"}, {"frequency_cm-1": 1824, "symmetry": "Ag", "relative_intensity": null, "raman_active": true, "kinetic_energy": "H 99%", "motion": "stretches Ir–H antisymmetrically"}, {"frequency_cm-1": 1855, "symmetry": "B2g", "relative_intensity": null, "raman_active": true, "kinetic_energy": "H 99%", "motion": "stretches Ir–H antisymmetrically"}, {"frequency_cm-1": 1863, "symmetry": "B1u (∥ c)", "relative_intensity": 65, "raman_active": false, "kinetic_energy": "H 99%", "motion": "stretches Ir–H antisymmetrically"}, {"frequency_cm-1": 1865, "symmetry": "Ag", "relative_intensity": null, "raman_active": true, "kinetic_energy": "H 99%", "motion": "stretches Ir–H antisymmetrically"}, {"frequency_cm-1": 1927, "symmetry": "B3u (∥ a)", "relative_intensity": 3, "raman_active": false, "kinetic_energy": "H 99%", "motion": "stretches Ir–H antisymmetrically"}, {"frequency_cm-1": 1928, "symmetry": "B2g", "relative_intensity": null, "raman_active": true, "kinetic_energy": "H 99%", "motion": "stretches Ir–H antisymmetrically"}, {"frequency_cm-1": 2100, "symmetry": "Au", "relative_intensity": null, "raman_active": false, "kinetic_energy": "H 100%", "motion": "stretches Ir–H antisymmetrically"}, {"frequency_cm-1": 2102, "symmetry": "B2u (∥ b)", "relative_intensity": 0, "raman_active": false, "kinetic_energy": "H 100%", "motion": "stretches Ir–H antisymmetrically"}, {"frequency_cm-1": 2107, "symmetry": "B1g", "relative_intensity": null, "raman_active": true, "kinetic_energy": "H 100%", "motion": "stretches Ir–H antisymmetrically"}, {"frequency_cm-1": 2109, "symmetry": "B3g", "relative_intensity": null, "raman_active": true, "kinetic_energy": "H 100%", "motion": "stretches Ir–H antisymmetrically"}, {"frequency_cm-1": 2125, "symmetry": "B3u (∥ a)", "relative_intensity": 0, "raman_active": false, "kinetic_energy": "H 100%", "motion": "stretches Ir–H"}, {"frequency_cm-1": 2126, "symmetry": "B1u (∥ c)", "relative_intensity": 0, "raman_active": false, "kinetic_energy": "H 100%", "motion": "stretches Ir–H"}, {"frequency_cm-1": 2129, "symmetry": "B2g", "relative_intensity": null, "raman_active": true, "kinetic_energy": "H 100%", "motion": "stretches Ir–H"}, {"frequency_cm-1": 2129, "symmetry": "Ag", "relative_intensity": null, "raman_active": true, "kinetic_energy": "H 100%", "motion": "stretches Ir–H"}, {"frequency_cm-1": 2228, "symmetry": "B3u (∥ a)", "relative_intensity": 1, "raman_active": false, "kinetic_energy": "H 100%", "motion": "stretches Ir–H"}, {"frequency_cm-1": 2229, "symmetry": "Ag", "relative_intensity": null, "raman_active": true, "kinetic_energy": "H 100%", "motion": "stretches Ir–H"}, {"frequency_cm-1": 2231, "symmetry": "B1u (∥ c)", "relative_intensity": 3, "raman_active": false, "kinetic_energy": "H 100%", "motion": "stretches Ir–H"}, {"frequency_cm-1": 2233, "symmetry": "B2g", "relative_intensity": null, "raman_active": true, "kinetic_energy": "H 100%", "motion": "stretches Ir–H"}]}}, "ground_state": {"method": "r²SCAN", "program": "dft", "energy_above_hull_meV_per_atom": 0, "magnetic_order": "none"}, "notes_on_the_results": {"notes": ["No line or strength counts as a value, since the structure is unstable.", "The Born charges, as means over directions and each element's atoms, are 1.06 for Li, −1.47 for Ir and −0.28 for H. A line's dipole needn't follow from the mean Born charges, since their principal values run from 0.56 to 1.38 for Li and from −1.15 to 0.16 for H.", "An imaginary frequency means that in r²SCAN the crystal would distort along that vibration. Moving the atoms along the vibration at 189i cm⁻¹ would lower the space group to P2_1/c."]}, "run_times": {"this_property": ["r²SCAN DFPT Γ-point phonons, permittivity and Born charges with their ground state (40 atoms, 24 k-points, further k-points of its own for the field's response): 56 s on 16 vCPUs (AMD EPYC)."]}}